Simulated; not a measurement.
{"formula": "C12H8Cl2CuN4", "space_group": "P2_1/c", "property": "electric field gradients and quadrupole couplings", "method": {"name": "r²SCAN+rVV10", "program": "dft", "known_error": "In our tests on 74 crystals, none a known magnet or with a U, 83 quadrupole couplings lay typically 10% from the measured ones, but small ones can be far off, and in four salts with nearly degenerate d orbitals Fe's Mössbauer splittings were mostly 1.6 to 3 times too large."}, "notes": ["The gradients are for atoms at rest. Vzz is the tensor's principal value of largest size. A coupling is the size of eQVzz/h, for the isotope's tabulated quadrupole moment Q (Stone, IAEA, INDC(NDS)-0833, 2021). A site's number counts its element's sites in the structure's order.", "The gradients are those of the magnetic state, whose order, uneven filling of the orbitals or slight distortion can give a site a gradient or an asymmetry that the structure's symmetry forbids. Where it makes a site's atoms differ, the largest is given. An NQR line leaves out the hyperfine field of that order, which would split it.", "Our tests had no ²H, and no ¹⁴N in a molecule. Where water or a CH₃, NH₃ or NH₄ group turns, a measured coupling is an average, and can be far smaller.", "The remaining notes are on the crystal's structure and ground state.", "Without a U, the gap in r²SCAN+rVV10 of a compound with moments on an open d shell can be several times too narrow.", "r²SCAN+rVV10 can choose the wrong magnetic order, or give one to a crystal that really has none."], "caution": "Some of these results are doubtful; see the notes after them.", "structure": {"cell": {"a": 3.659, "b": 13.308, "c": 12.729, "beta": 96.04}, "sites": [["Cu", "2a", 0, 0, 0], ["C", "4e", 0.0265, 0.163, 0.3693], ["C", "4e", 0.1125, 0.7406, 0.1956], ["C", "4e", 0.1233, 0.6624, 0.6562], ["C", "4e", 0.1144, 0.2149, 0.0098], ["C", "4e", 0.1438, 0.1863, 0.4746], ["C", "4e", 0.3007, 0.114, 0.5484], ["N", "4e", 0.012, 0.6412, 0.5548], ["N", "4e", 0.4391, 0.0589, 0.6105], ["H", "4e", 0.0441, 0.087, 0.3396], ["H", "4e", 0.2119, 0.7254, 0.2771], ["H", "4e", 0.2006, 0.1939, 0.0907], ["H", "4e", 0.2229, 0.5996, 0.7053], ["Cl", "4e", 0.3453, 0.545, 0.3677]], "relaxed_in": "r²SCAN+rVV10", "starting_structure": "a measured one from the Crystallography Open Database"}, "values": {"sites": {"Cu": {"Vzz_1e21_V_per_m2": -11.2, "asymmetry": 0.13, "Vzz_axis": "at 90° to its shortest bond (to N)", "isotope": "63Cu", "quadrupole_coupling_size_MHz": 59.3, "highest_NQR_line_MHz": 29.8}, "C1": {"Vzz_1e21_V_per_m2": 4.3, "asymmetry": 0.28}, "C2": {"Vzz_1e21_V_per_m2": 3.08, "asymmetry": 0.07}, "C3": {"Vzz_1e21_V_per_m2": 3.71, "asymmetry": 0.89}, "C4": {"Vzz_1e21_V_per_m2": 3.2, "asymmetry": 0.77}, "C5": {"Vzz_1e21_V_per_m2": -1.94, "asymmetry": 0.23}, "C6": {"Vzz_1e21_V_per_m2": -3.45, "asymmetry": 0.05}, "N1": {"Vzz_1e21_V_per_m2": -5.88, "asymmetry": 0.17, "isotope": "14N", "quadrupole_coupling_size_MHz": 2.91, "highest_NQR_line_MHz": 2.31}, "N2": {"Vzz_1e21_V_per_m2": -8.35, "asymmetry": 0.1, "isotope": "14N", "quadrupole_coupling_size_MHz": 4.12, "highest_NQR_line_MHz": 3.2}, "H1": {"Vzz_1e21_V_per_m2": 2.74, "asymmetry": 0.04, "isotope": "2H", "quadrupole_coupling_size_MHz": 0.189, "highest_NQR_line_MHz": 0.144}, "H2": {"Vzz_1e21_V_per_m2": 2.85, "asymmetry": 0.04, "isotope": "2H", "quadrupole_coupling_size_MHz": 0.197, "highest_NQR_line_MHz": 0.15}, "H3": {"Vzz_1e21_V_per_m2": 2.76, "asymmetry": 0.09, "isotope": "2H", "quadrupole_coupling_size_MHz": 0.191, "highest_NQR_line_MHz": 0.147}, "H4": {"Vzz_1e21_V_per_m2": 2.69, "asymmetry": 0.07, "isotope": "2H", "quadrupole_coupling_size_MHz": 0.186, "highest_NQR_line_MHz": 0.143}, "Cl": {"Vzz_1e21_V_per_m2": 11.4, "asymmetry": 0.4, "isotope": "35Cl", "quadrupole_coupling_size_MHz": 22.5, "highest_NQR_line_MHz": 11.6}}}, "ground_state": {"method": "r²SCAN+rVV10", "program": "dft", "energy_above_hull_meV_per_atom": 309, "magnetic_order": "antiferromagnetic"}, "notes_on_the_results": {"notes": ["Among the atoms of Cu, Vzz lies along 2 different directions.", "By Löwdin's projections, Cu's d orbitals hold 9.37 electrons, and dxy + dx²−y² − (dxz + dyz)/2 − dz² is −0.54, with z along the axis of Vzz. These counts move charge from anions to cations, so they compare only between sites with like neighbours, and to about 0.03 electron. A positive imbalance makes Vzz more positive, but uneven p orbitals, which aren't counted, often outweigh it.", "Where the asymmetry is near 1, Vzz's sign and axis say little.", "The remaining notes are on the crystal's structure and ground state.", "Its volume ends 6% smaller than in the measured structure from which it began. The calculation leaves out thermal and zero-point expansion."]}, "run_times": {"this_property": ["r²SCAN+rVV10 single point with electric field gradients (108 atoms, 32 k-points, spin-polarised): 4.6 min on 16 vCPUs (Intel Xeon).", "r²SCAN+rVV10 single point (108 atoms, 32 k-points, spin-polarised): 7.0 min on 16 vCPUs (Intel Xeon).", "Together these used 3.1 vCPU-hours."]}}